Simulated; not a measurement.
{"formula": "Cd3BeS4", "space_group": "I-42m", "property": "point defect", "of": {"defect": "Be vacancy"}, "method": {"name": "HSE06 supercell at one k-point, with the atoms held where r²SCAN left them after a search in PBEsol, and corrected for its size", "program": "VASP 6.6.1, with our DFT code for the band gap and the permittivities, and pydefect 0.10.1 for the correction", "known_error": "This sort of defect wasn't checked systematically, but donors' levels deeper than 0.1 eV were 0.3 eV from measured ones on average, and anion vacancies' 0.5 eV; it binds localised holes less deeply than our study in r²SCAN, by up to 2 eV in the widest gaps."}, "notes": ["Charges from +4 to −2 were calculated, in a supercell of 48 atoms whose images lie 10.5 Å apart. There, at one mean-value k-point, away from Γ, VASP relaxed 43 defect structures with PBEsol, and then, with r²SCAN, the best at each charge that the defect held. A relaxation stops, often at its first step in the second functional, once it is predicted to gain under 4 meV more in the first or 8 meV in the second, and that gain is counted. One that runs out of steps may have up to 50 meV left. The size correction (after Kumagai and Oba) uses a static permittivity of 8.9 to 9.2 by axis.", "Only the nearest neighbours are listed, so longer bonds may be left out.", "The remaining notes are on the crystal's structure and ground state.", "The gap in r²SCAN is typically 20 to 30% too narrow, by our tests."], "caution": "Some of these results are doubtful; see the notes after them.", "values": {"host_band_gap_eV": 2.71, "stable_charges": [4, 2, 0, -2], "transition_levels": [{"charges": "+4/+2", "above_valence_band_eV": 0.0, "below_conduction_band_eV": 2.7}, {"charges": "+2/0", "above_valence_band_eV": 0.69, "below_conduction_band_eV": 2.01}, {"charges": "0/-2", "above_valence_band_eV": 1.3, "below_conduction_band_eV": 1.4}]}, "structure": {"cell": {"a": 5.634, "c": 11.119}, "sites": [["Cd", "2a", 0, 0, 0], ["Cd", "4d", 0, 0.5, 0.25], ["Be", "2b", 0, 0, 0.5], ["S", "8i", 0.2186, 0.2186, 0.3887]], "relaxed_in": "r²SCAN", "starting_structure": "a calculated one from the Alexandria database"}, "ground_state": {"method": "r²SCAN", "program": "our DFT code", "energy_above_hull_meV_per_atom": 32, "magnetic_order": "none"}, "notes_on_the_results": {"notes": ["VASP then ran HSE06 on eight of the defect's structures and on the perfect cell, with the atoms held. Those are the states that were stable in r²SCAN or might become so, and the hybrid hasn't tested any other charge. The valence-band top is the perfect cell's highest level, moved by r²SCAN's step from its k-point to the true top, and the gap of 2.7 eV is HSE06's by our DFT code.", "As the Fermi level rises through the gap, the defect's charge goes from +4 to +2, then 0, then −2. (+4/+2) lies 0.00 eV above the valence-band top and 2.70 eV below the conduction-band bottom. It takes more than one electron at once (negative U), and there the charge +3 lies 0.12 eV higher. (+2/0) lies 0.69 eV above the valence-band top and 2.01 eV below the conduction-band bottom. It takes more than one electron at once (negative U), and there the charge +1 lies 0.43 eV higher. (0/−2) lies 1.30 eV above the valence-band top and 1.40 eV below the conduction-band bottom. It takes more than one electron at once (negative U), and there the charge −1 lies 0.24 eV higher.", "Counting from the valence-band top, the study from r²SCAN's energies, in the same gap, has (+2/0) at 0.61 eV; (0/−1) unsettled at 1.04 eV; (−1/−2) at 1.33 eV. That study's energy at a charge of −1 isn't plain r²SCAN's, whose self-interaction tends to spread a carrier. The trapped hole's energy is taken from its orbital, as calculated in the same structure without that carrier.", "At a charge of −2, its 4 nearest S (at first 2.14 Å away) move about 0.05 Å outwards. At a charge of 0, its 4 nearest S (at first 2.14 Å away) move by up to 0.1 Å outwards and 0.3 Å inwards, and two S have formed a bond of 2.09 Å. At a charge of +2, one S atom nearby moves 1.8 Å, into the empty site, and then has 2 S at 2.08 Å. At a charge of +4, one S atom nearby moves 1.7 Å towards the site, and then has 2 S at 1.99 to 2.09 Å, while one other S atom moves 1.7 Å towards the site, and 4 atoms have between them formed 3 S–S bonds of 1.99 to 2.10 Å.", "With self-interaction taken out, the study in r²SCAN traps a hole 1.33 eV from the valence-band top, at a charge of −1. Methods can differ by half an eV or more on such a carrier, even on one structure.", "At a charge of 0 or above, the vacancy's holes can bond the anions around it in many ways. So further starting structures brought those anions together, or moved one towards the empty site. The most promising new structures, if any, were also relaxed in r²SCAN, and count where it finds them clearly lower. A still lower one isn't ruled out. That near the valence-band top, and at so high a charge, (+4/+2) may not lie in the gap at all, given the error of the correction for the cell's size.", "HSE06 often makes so wide a gap too narrow, by a few tenths of an eV or, in the widest, by over 2 eV, so levels may lie further from one edge or both than is given, and one just inside the true gap may be missed."]}, "run_times": {"this_property": ["Our DFT code, r²SCAN single point (8 atoms, 75 k-points): 5 s on 4 vCPUs (AMD EPYC 9R45).", "Our DFT code, HSE06 single point with band energies (8 atoms, 75 k-points, bands at 2 k-points): 43 s on 16 vCPUs (Intel Xeon).", "Our DFT code, r²SCAN single point with band energies (8 atoms, 5×5×5 k-mesh, bands at 4 k-points): 8 s on 4 vCPUs (Intel Xeon Platinum 8175M).", "Our DFT code, r²SCAN DFPT Γ-point phonons, permittivity and Born charges with their ground state (8 atoms, 5×5×5 k-mesh, further k-points of its own for the field's response): 28 s on 16 vCPUs (AMD EPYC).", "pydefect, finite-size charge corrections, 51 runs: 2 to 4 s each on 4 vCPUs, summing to 2.0 min.", "Its runs, timed or not, include those on the perfect crystal, and the semilocal search for the defect's structures."]}}